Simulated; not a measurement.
{"formula": "Ca3Pd2Ag", "space_group": "P4/mmm", "property": "orbital make-up of the electronic states", "method": {"name": "r²SCAN, with Löwdin's projections of the states", "program": "our DFT code", "known_error": "In our tests on 61 crystals, our DFT code and VASP agreed within 0.05 eV on a centre and 1 point on a share nine times in ten, but another choice of orbitals often changes a share by 10 to 60% of itself, and typically moves a centre by 0.1 eV, or by 0.3 for an early metal's d and 0.7 for a metal's p."}, "notes": ["Our DFT code projects the states on free atoms' orbitals, made orthogonal by Löwdin's method, and our own script averages over energy, so counts and shares are approximate.", "A shell's centre is the mean energy of the middle 80% of its filled states, over all its element's atoms, and its marks are the means around their 10% and 90% points. Its count includes its share of the bonds, so a formally empty shell has one too.", "Energies are from the Fermi level, and states are counted down to −12 eV. A shell may have gaps between its marks, so its centre is a mean and needn't be a level. Weight in a distant band can pull a mark far out, and the centre too.", "Densities of states are of both spins, and are converged to about 5%, except beside narrow peaks and in dips. Those at the Fermi level are averaged over about 0.1 eV, so beside a steep edge they take in its tail.", "The empty d shell of Ca is projected on for the shares, and not for the counts.", "The d shell of Ca is wide enough to take in part of the neighbours' states, so its weight at the Fermi level can be too high."], "caution": "Some of these results are doubtful; see the notes after them.", "structure": {"cell": {"a": 3.56, "c": 10.734}, "sites": [["Ca", "1a", 0, 0, 0], ["Ca", "2g", 0, 0, 0.3183], ["Pd", "2h", 0.5, 0.5, 0.1606], ["Ag", "1d", 0.5, 0.5, 0.5]], "relaxed_in": "r²SCAN", "starting_structure": "a calculated one from the Alexandria database"}, "values": {"filled_shells": {"Pd 4d": {"electrons_per_atom": 9.7, "centre_eV": -2.78, "lower_mark_eV": -3.4, "upper_mark_eV": -2.1}, "Ag 4d": {"electrons_per_atom": 9.9, "centre_eV": -5.07, "lower_mark_eV": -5.3, "upper_mark_eV": -4.8}}, "states_at_the_fermi_level_per_eV_per_atom": 0.3, "mean_states_per_eV_per_atom_in_ranges_from_the_fermi_level": {"−1.5 to 0 eV": 0.34, "−0.3 to 0 eV": 0.31, "0 to 0.3 eV": 0.41, "0 to 1.5 eV": 0.55}, "shares_at_the_fermi_level_percent": {"Ca 3d": 41, "Pd 4d": 8, "Ag 4d": 1, "the rest": 50}, "states_at_the_fermi_level_per_eV_per_atom_of_its_element": {"Ca 3d": 0.25, "Pd 4d": 0.073, "Ag 4d": 0.022}}, "ground_state": {"method": "r²SCAN", "program": "our DFT code", "energy_above_hull_meV_per_atom": 20, "magnetic_order": "none"}, "notes_on_the_results": {"notes": ["Within 1.5 eV of the Fermi level the density of states, per eV and atom and averaged over about 0.1 eV, is highest (0.69) at +0.70 eV. Within 1.5 eV of the Fermi level it is lowest (0.29) at −0.40 eV.", "The rest of the states lies in shells that aren't named, such as most elements' outer s, or in no orbital, as between the atoms. At the Fermi level it is so large that the named shells are a poor description. Most metals' empty p shells aren't projected on, so their neighbours' counts and shares take in part of that weight."]}, "run_times": {"this_property": ["Our DFT code, r²SCAN single point with density of states, 2 runs (6 atoms, 400 k-points, 1,944-point k-mesh for the density of states): 30 s each on 4 vCPUs (AMD EPYC).", "Of these, the runs added for the analysis of the shells (methods run: r²SCAN) used 2.0 vCPU-minutes.", "Of these, the runs added for the analysis of the Fermi level (methods run: r²SCAN) used 2.0 vCPU-minutes.", "A calculation may also rest on runs that weren't added for it."]}}